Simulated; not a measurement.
{"formula": "Ni9In2Sb", "space_group": "P4/mmm", "property": "altermagnetism and spin splitting", "method": {"name": "r²SCAN", "program": "dft", "known_error": "Its classing of a given order agreed with a second analysis for all 137 antiferromagnets in our tests, so it is as sure as the calculated order and structure."}, "notes": ["The values leave out spin–orbit coupling."], "caution": "The crystal's structure or ground state is in some doubt; see the notes after the results.", "values": {"is_altermagnet": false, "largest_spin_moment_within_a_sphere_μB": 0.37}, "structure": {"cell": {"a": 3.691, "c": 11.095}, "sites": [["Ni", "1a", 0, 0, 0], ["Ni", "2e", 0, 0.5, 0.5], ["Ni", "2g", 0, 0, 0.3317], ["Ni", "4i", 0, 0.5, 0.1643], ["In", "2h", 0.5, 0.5, 0.3336], ["Sb", "1c", 0.5, 0.5, 0]], "relaxed_in": "r²SCAN", "starting_structure": "a calculated one from the Alexandria database"}, "ground_state": {"method": "r²SCAN", "program": "dft", "energy_above_hull_meV_per_atom": 50, "magnetic_order": "antiferromagnetic", "kind_of_order_is_decided_in_this_method": false}, "notes_on_the_results": {"notes": ["In the calculated order, spins are parallel out to 2.63 Å, and opposed in all of the Ni4–Ni4 pairs at 3.65 Å and in none of the Ni2–Ni2 pairs at 3.69 Å. An element's sites are numbered as they come in the structure. The real crystal's pattern can be another.", "It isn't an altermagnet, since a translation takes one spin's atoms to the other's, which makes the two spins' bands the same at every k-point. None of the orders that were searched is one.", "The remaining notes are on the crystal's structure and ground state.", "The magnetic order is undecided, since the lowest states are too close to rank with confidence. DFT often gives a metal weak moments that the real one lacks, so this one's may not be real."]}}